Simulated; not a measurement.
{"formula": "ZrAs2Te", "space_group": "Pm", "property": "relaxed structure and formation energy", "method": {"name": "r²SCAN+rVV10", "program": "dft", "known_error": "On layered crystals in our tests, it missed measured formation enthalpies by 0.08 eV per atom and volumes by 1.9% on average. Its competing phases and elements may have used any of our builds. Put on one zero, their energies agreed within 0.13 meV per atom in nine of ten, but about one magnetic run in fifty ended in another state."}, "notes": ["DFT took every step of the relaxation. No distortion of lower symmetry was looked for, except any that an order of spins or orbitals brings, so the crystal may be unstable against one.", "The hull is built from a list of measured and predicted phases of these elements, in the same method. Most of those were relaxed by a learned potential and then loosely by DFT, which in a few left the potential's cell as it was.", "In our tests the cohesive energies of 22 transition metals missed by 0.4 eV per atom on average, and a compound carries its elements' errors in proportion.", "A label such as As1 counts that element's sites, in the structure's order.", "The formation energy is relative to ω-Zr (lower in r²SCAN+rVV10 than its usual form), grey As and trigonal Te.", "Our list of phases has no other structure of this formula, so none was compared."], "caution": "Some of these results are doubtful; see the notes after them.", "values": {"formation_energy_eV_per_atom": -0.678, "energy_above_hull_meV_per_atom": 100, "cohesive_energy_eV_per_atom": 4.33, "band_gap_eV": 0.06, "gap_is_direct": false, "least_direct_gap_eV": 0.44, "density_g_per_cm3": 6.05, "volume_Å3_per_atom": 25.31, "magnetic_order": "none", "formation_energy_with_spin_orbit_eV_per_atom": -0.675, "band_gap_with_spin_orbit_eV": 0.0, "states_at_fermi_level_with_spin_orbit_per_eV_per_atom": 0.008, "dimensions_of_bonding": 2, "is_polar": true, "nearest_neighbours_Å": {"As–As": 2.48, "Zr–As": 2.76, "Zr–Te": 2.96}, "neighbours": {"Zr": "4 As (1 at 2.76, 1 at 2.86 and 2 at 2.96 Å), 4 Te (2 at 2.96 and 2 at 2.99 Å) and 4 Zr (2 at 3.71 and 2 at 3.79 Å)", "As1": "4 As (2 at 2.48 and 2 at 2.85 Å) and 2 Zr at 2.76 and 2.86 Å", "As2": "4 As (2 at 2.48 and 2 at 2.85 Å, the nearest two 97° apart) and 2 Zr at 2.96 Å", "Te": "4 Zr (2 at 2.96 and 2 at 2.99 Å)"}, "lowest_mixture_of_other_formulas": [{"formula": "ZrAsTe", "space_group": "Immm", "share_of_atoms": 0.75, "formation_energy_eV_per_atom": -1.037, "structure_is_by_analogy": true}, {"formula": "As", "share_of_atoms": 0.25}], "energy_above_that_mixture_meV_per_atom": 100}, "structure": {"cell": {"a": 3.793, "b": 3.712, "c": 7.194, "beta": 91.5}, "sites": [["Zr", "1a", 0, 0, 0], ["As", "1a", 0.4665, 0, 0.7117], ["As", "1b", 1.0334, 0.5, 0.6812], ["Te", "1b", 0.5021, 0.5, 0.1863]], "relaxed_in": "r²SCAN+rVV10", "before_relaxation": {"source": "a calculated one from the Alexandria database", "space_group": "Pm", "cell": {"a": 3.788, "b": 3.751, "c": 7.7, "beta": 94.02}, "sites": [["Zr", "1a", 0, 0, 0], ["As", "1a", 0.4417, 0, 0.7176], ["As", "1b", 0.9779, 0.5, 0.708], ["Te", "1b", 0.52, 0.5, 0.1746]]}}, "notes_on_the_results": {"notes": ["The values with spin–orbit coupling rest on a further run, with no atom moved. All the others leave it out. The states at the Fermi level that it has with the coupling are averaged over about 0.1 eV, and the mesh of k-points doesn't resolve so few.", "With a gap as narrow as this crystal's, r²SCAN+rVV10 can put the wrong valley lowest, as it does in Ge.", "In a separate calculation of its elastic constants at 0 K, a strain lowered the structure's energy, so it came out mechanically unstable. These values are for it undistorted.", "Through its 4 As and 4 Te, Zr shares faces with 4 Zr, and corners with 4 Zr.", "The strongest bonds, judged by their lengths, form layers, and the shortest contact between those is As–Te at 4.02 Å.", "No moments survive from a start with parallel spins.", "The band gap is indirect, from a point near k = (0.22, 0.16, −0.04) to the zone-boundary point k = (0, 0.5, 0.5). The least direct gap lies at the zone-boundary point k = (0, 0.5, 0). Here k is in the reciprocal axes of the conventional cell.", "With spin–orbit coupling any gap is at most 0.02 eV.", "In r²SCAN+rVV10, a gap as narrow as this crystal's is often half the real one, or less."]}, "run_times": {"relaxation_and_ground_state": ["The learned potential PET-MAD, first guess at the structure, which DFT may not use (4 atoms): 15 s on 4 vCPUs (AMD EPYC).", "r²SCAN+rVV10 single point, 10 runs (4 atoms): from 6 s (120 k-points, light settings) to 17 s (384 k-points) on 4 vCPUs (AMD EPYC), summing to 1.8 min.", "r²SCAN+rVV10 relaxation, 5 runs (4 atoms): from 12 s (180 k-points, 2 steps) to 37 s (160 k-points, 11 steps) on 4 vCPUs (AMD EPYC), summing to 1.8 min.", "r²SCAN+rVV10 relaxation, 2 runs (4 atoms, 360 k-points): 12 s (7 steps) and 17 s (8 steps) on 16 vCPUs (AMD EPYC).", "r²SCAN+rVV10 single point with band energies (4 atoms, 216 k-points, bands at 345 k-points): 10 s on 16 vCPUs (AMD EPYC).", "r²SCAN+rVV10 single point with band energies, 2 runs (4 atoms, 216 k-points): 10 s (bands at 45 k-points) and 14 s (bands at 80 k-points) on 4 vCPUs (AMD EPYC).", "r²SCAN+rVV10+SOC single point with band energies (4 atoms, 120 k-points, bands at 14 k-points): 20 s on 4 vCPUs (AMD EPYC).", "r²SCAN+rVV10+SOC single point with density of states (4 atoms, 1,536 k-points): 2.5 min on 16 vCPUs (AMD EPYC).", "Together these used 69 vCPU-minutes."]}}